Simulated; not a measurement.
{"formula": "MnGa2SeS3", "space_group": "P1", "property": "effective masses", "method": {"name": "r²SCAN without spin–orbit coupling or phonons, as the bare bands' conductivity masses, averaged over each edge's carriers at 300 K", "program": "The DFT code and BoltzTraP2 26.3.1", "known_error": "We have no test on magnets, whose masses depend strongly on the functional."}, "notes": ["A carrier's mass is the harmonic mean over directions.", "The distance to the next band is the least at one k-point, among the states within 0.1 eV of the edge.", "The moments are held in their order, which a real crystal may have lost at 300 K. Another order, even of nearly the same energy, can halve or double a heavy mass.", "The remaining notes are on the crystal's structure and ground state.", "r²SCAN can choose the wrong magnetic order, or give one to a crystal that really has none."], "caution": "Some of these results are doubtful; see the notes after them.", "values": {"electron_mass_mₑ": 2.4, "electron_masses_by_direction_mₑ": {"at 5° from b": 1.3, "at 24° from [011]": 3.0, "at 10° from the normal to the bc plane": 6.4}, "electron_density_of_states_mass_mₑ": 2.6, "effective_density_of_conduction_states_at_300_K_per_cm3": 1.1e+20, "distance_to_the_next_conduction_band_of_its_spin_eV": 0.05, "hole_mass_mₑ": 2.0, "hole_masses_by_direction_mₑ": {"at 16° from c": 1.0, "at 24° from [011]": 2.5, "at 8° from the normal to the bc plane": 9.1}, "hole_density_of_states_mass_mₑ": 3.2, "effective_density_of_valence_states_at_300_K_per_cm3": 1.4e+20, "distance_to_the_next_valence_band_of_its_spin_eV": 0.11}, "structure": {"cell": {"a": 5.486, "b": 5.558, "c": 6.459, "alpha": 114.55, "beta": 114.6, "gamma": 90.58}, "sites": [["Mn", "1a", 0, 0, 0], ["Ga", "1a", 0.2323, 0.7448, 0.4866], ["Ga", "1a", 0.4854, 0.5056, 0.9913], ["Se", "1a", 0.6044, 0.1344, 0.7164], ["S", "1a", 0.1189, 0.6152, 0.7336], ["S", "1a", 0.3742, 0.3959, 0.2507], ["S", "1a", 0.8583, 0.8654, 0.2509]], "relaxed_in": "r²SCAN", "starting_structure": "a calculated one from the Open Quantum Materials Database"}, "ground_state": {"method": "r²SCAN", "program": "dft", "energy_above_hull_meV_per_atom": 3, "magnetic_order": "antiferromagnetic"}, "notes_on_the_results": {"notes": ["HSE06 puts a band edge in another valley, so the masses may differ from these.", "The magnetic cell is twice as large as the crystal's primitive cell. That folds the bands, so the next band can be the same one, brought from another wavevector.", "The remaining notes are on the crystal's structure and ground state.", "Without a U, the gap in r²SCAN of a compound with moments on an open d shell can be several times too narrow."]}, "run_times": {"this_property": ["r²SCAN single point with band energies, 5 runs (14 atoms, 144 k-points, spin-polarised): from 44 s (bands at 100 k-points) to 2.0 min (bands at 298 k-points) on 16 vCPUs (AMD EPYC), summing to 7.2 min.", "BoltzTraP2, band interpolation and Boltzmann transport (14 atoms, 14 bands, 626 irreducible k-points): 12 s on 4 vCPUs (AMD EPYC).", "Together these used 1.9 vCPU-hours."]}}